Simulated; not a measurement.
{"formula": "Mg2In8Sn", "space_group": "C2/m", "property": "orbital make-up of the electronic states", "method": {"name": "r²SCAN, with Löwdin's projections of the states", "program": "our DFT code", "known_error": "In our tests on 61 crystals, our DFT code and VASP agreed within 0.05 eV on a centre and 1 point on a share nine times in ten, but another choice of orbitals often changes a share by 10 to 60% of itself, and typically moves a centre by 0.1 eV, or by 0.3 for an early metal's d and 0.7 for a metal's p."}, "notes": ["Our DFT code projects the states on free atoms' orbitals, made orthogonal by Löwdin's method, and our own script averages over energy, so counts and shares are approximate.", "A shell's centre is the mean energy of the middle 80% of its filled states, over all its element's atoms, and its marks are the means around their 10% and 90% points. Its count includes its share of the bonds, so a formally empty shell has one too.", "Energies are from the Fermi level, and states are counted down to −17 eV. A shell may have gaps between its marks, so its centre is a mean and needn't be a level. Weight in a distant band can pull a mark far out, and the centre too.", "Densities of states are of both spins, and are converged to about 5%, except beside narrow peaks and in dips. Those at the Fermi level are averaged over about 0.1 eV, so beside a steep edge they take in its tail.", "The rest of the states lies in shells that aren't named, such as most elements' outer s, or in no orbital, as between the atoms. Most metals' empty p shells aren't projected on, so their neighbours' counts and shares take in part of that weight.", "These states are calculated without spin–orbit coupling, which would split In 5p and Sn 5p."], "caution": "The crystal's structure or ground state is in some doubt; see the notes after the results.", "values": {"filled_shells": {"In 5s": {"electrons_per_atom": 1.3, "centre_eV": -4.94, "lower_mark_eV": -8.5, "upper_mark_eV": -1.2}, "In 5p": {"electrons_per_atom": 2.0, "centre_eV": -3.28, "lower_mark_eV": -7.6, "upper_mark_eV": -0.6}, "Sn 5s": {"electrons_per_atom": 1.4, "centre_eV": -6.91, "lower_mark_eV": -9.5, "upper_mark_eV": -1.9}, "Sn 5p": {"electrons_per_atom": 2.5, "centre_eV": -3.02, "lower_mark_eV": -6.9, "upper_mark_eV": -0.6}}, "states_at_the_fermi_level_per_eV_per_atom": 0.43, "mean_states_per_eV_per_atom_in_ranges_from_the_fermi_level": {"−1.5 to 0 eV": 0.42, "−0.3 to 0 eV": 0.43, "0 to 0.3 eV": 0.39, "0 to 1.5 eV": 0.44}, "shares_at_the_fermi_level_percent": {"In 5p": 60, "In 5s": 21, "Sn 5p": 8, "Sn 5s": 2, "the rest": 9}, "states_at_the_fermi_level_per_eV_per_atom_of_its_element": {"In 5s": 0.12, "In 5p": 0.35, "Sn 5s": 0.099, "Sn 5p": 0.36}}, "structure": {"cell": {"a": 21.257, "b": 4.505, "c": 6.325, "beta": 107.87}, "sites": [["Mg", "4i", 0.2971, 0, 0.1935], ["In", "4i", 0.1145, 0, 0.4663], ["In", "4i", 0.1434, 0, 0.9985], ["In", "4i", 0.2896, 0, 0.6697], ["In", "4i", 0.4567, 0, 0.2668], ["Sn", "2a", 0, 0, 0]], "relaxed_in": "r²SCAN", "starting_structure": "a calculated one from the Alexandria database"}, "ground_state": {"method": "r²SCAN", "program": "our DFT code", "energy_above_hull_meV_per_atom": 67, "magnetic_order": "none"}, "notes_on_the_results": {"notes": ["Within 1.5 eV of the Fermi level the density of states, per eV and atom and averaged over about 0.1 eV, is highest (0.50) at +1.40 eV. Within 1.5 eV of the Fermi level it is lowest (0.39) at +0.15 eV.", "The remaining notes are on the crystal's structure and ground state.", "The crystal's relaxation moved far from the starting structure."]}, "run_times": {"this_property": ["Our DFT code, r²SCAN single point with density of states (11 atoms, 384 k-points, 2,475-point k-mesh for the density of states): 1.7 min on 16 vCPUs (Intel Xeon)."]}}